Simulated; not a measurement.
{"formula": "GeVO4", "space_group": "I4_1md", "property": "Bader charges", "method": {"name": "r²SCAN+U (U = 1 eV on V), with Bader's analysis of the density", "program": "our DFT code", "known_error": "In our tests on over 100 crystals, our DFT code's and VASP's mean charges of an element differed by 0.01 e in the median, and by about 0.3 e at most, in perchlorates, where our DFT code's match a calculation with all the electrons."}, "notes": ["A Bader charge is not an oxidation state: in a salt it's usually smaller, and in an alloy it also counts how the atoms share the space.", "Our own script averages the atoms' charges, and gives any maximum of the density on a bond between two like atoms of a non-metal or metalloid to those atoms.", "The remaining notes are on the crystal's structure and ground state.", "r²SCAN+U can choose the wrong magnetic order, or give one to a crystal that really has none.", "A U can give moments to a compound with one d electron that really has none, as it does the metal SrVO₃, and VO₂, whose ions really pair."], "structure": {"cell": {"a": 6.237, "c": 5.897}, "sites": [["Ge", "4a", 0, 0, 0], ["V", "4a", 0, 0, 0.4977], ["O", "8b", 0, 0.1944, 0.2452], ["O", "8b", 0, 0.1993, 0.7611]], "relaxed_in": "r²SCAN+U (U = 1 eV on V)", "starting_structure": "a calculated one from the Alexandria database"}, "values": {"mean_charges_e": {"Ge": 2.58, "V": 2.26, "O": -1.21}, "mean_basin_volumes_Å3": {"Ge": 6.0, "V": 6.8, "O": 11.1}}, "ground_state": {"method": "r²SCAN+U", "program": "our DFT code", "energy_above_hull_meV_per_atom": 0, "magnetic_order": "antiferromagnetic"}, "run_times": {"this_property": ["Our DFT code, r²SCAN+U single point with Bader charges (24 atoms, 180 k-points, spin-polarised): 38 s on 16 vCPUs (AMD EPYC)."]}}